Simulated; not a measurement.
{"formula": "CaLaNiFeO6", "space_group": "Pc", "property": "band gap", "method": {"name": "HSE06, without phonons or spin–orbit coupling", "program": "dft", "known_error": "In our tests on 44 magnetic insulators of 3d metals, HSE06 missed the measured gap, mostly an edge of absorption, by 0.7 eV on average, and was usually too wide."}, "notes": ["Those differ slightly, which adds to the error of any difference between the runs, and can by itself fail a check.", "The least direct gap is taken within one spin.", "HSE06's band edges were sought on its k-mesh, at points where the ground state's bands lie at or near their edges, and where its own levels pointed to a narrower gap. So a place that symmetry doesn't fix is usually taken from those bands, and is only rough.", "HSE06 can hold up moments and open a false gap in a compound that is really a metal, as many with one d electron or a mixed valence are.", "Coordinates of k are in the reciprocal axes of the conventional cell.", "The remaining notes are on the crystal's structure and ground state.", "r²SCAN+U can choose the wrong magnetic order, or give one to a crystal that really has none."], "caution": "The crystal's structure or ground state is in some doubt; see the notes after the results.", "values": {"band_gap_eV": 0.26, "gap_type": "indirect", "valence_top_at": "zone-boundary point k = (0.5, 0, 0)", "conduction_bottom_at": "near k = (0, 0, 0.28)", "least_direct_gap_eV": 0.88, "least_direct_gap_at": "zone-boundary point k = (0.5, 0, 0)", "sizes_of_the_largest_moments_within_atomic_spheres_μB": {"Fe": 3.14, "Ni": 1.5}}, "structure": {"cell": {"a": 5.405, "b": 5.4, "c": 9.333, "beta": 125.29}, "sites": [["Ca", "2a", 0, 0.2135, 0], ["La", "2a", 0.4894, 0.2725, 0.5005], ["Ni", "2a", 0.7422, 0.2516, 0.2498], ["Fe", "2a", 0.2431, 0.2501, 0.7508], ["O", "2a", 0.0037, 0.4606, 0.7875], ["O", "2a", 0.0567, 0.0215, 0.2815], ["O", "2a", 0.4146, 0.4732, 0.2128], ["O", "2a", 0.4817, 0.0312, 0.7196], ["O", "2a", 0.5572, 0.2576, 0.9939], ["O", "2a", 0.9408, 0.2375, 0.5064]], "relaxed_in": "r²SCAN+U (U = 2.4 eV on Ni and 2.5 eV on Fe)", "starting_structure": "a calculated one from the Materials Project"}, "ground_state": {"method": "r²SCAN+U", "program": "dft", "energy_above_hull_meV_per_atom": 0, "band_gap_eV": 0.0, "magnetic_order": "ferromagnetic"}, "notes_on_the_results": {"notes": ["Both edges belong to the majority spin.", "The remaining notes are on the crystal's structure and ground state.", "The crystal comes out as a metal with its U, which suits insulators: a U favours moments, and an order of charges or orbitals that would open a gap can be missed."]}, "run_times": {"this_property": ["HSE06 single point with band energies, 2 runs (20 atoms, 64 k-points, bands at 5 k-points, spin-polarised): 2.3 to 4.3 min each on 16 vCPUs (AMD EPYC).", "PBEsol+U single point, 6 runs (20 atoms, 12 k-points, spin-polarised): 12 to 19 s each on 4 vCPUs (AMD EPYC), summing to 1.7 min.", "PBEsol+U search for the lowest filling of the orbitals (20 atoms, 12 k-points, spin-polarised, light settings): 2.5 min on 4 vCPUs (AMD EPYC).", "HSE06 single point with band energies (20 atoms, 64 k-points, bands at 5 k-points, spin-polarised): 9.2 min on 16 vCPUs (AMD EPYC).", "Together these used 4.5 vCPU-hours."]}}